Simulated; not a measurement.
{"material": "amorphous SiO₂/largely crystalline HfO₂ with an oxide layer of 75% Ge and 25% Dy", "family": "dipole layers between amorphous silica and largely crystalline hafnia", "design": {"dopant": "Dy", "codopant": "Ge", "share": 75}, "added_cations_1e14_per_cm2": {"Dy": 1.81, "Ge": 5.44}, "method": "Learned potentials made this structure. NEP89 quenched the two films, and PET-MAD relaxed them, and then, with every mass set to 25 u, melted the middle of the stack at 5000 K, held it at 3200 K for 4.5 ps, cooled it to 1400 K in 9 ps and then to 100 K, and relaxed it. r²SCAN in our DFT code at 500 eV (PAW, Γ point, dipole correction) then relaxed it for up to 12 steps, towards 0.12 eV/Å. Atoms tagged 0 stayed where the potentials put them, and those tagged 2 moved as one body. The undoped stacks' and crystalline oxides' values were calculated beforehand in our DFT code, with the same PAW files. A threshold shift is the vacuum step of a blank, which is the same stack with a layer of HfO₂, less this stack's. The learned potential is poor for open 4f shells, so it melted Y in place of Dy, and only the DFT relaxation tells the two apart. There Dy is trivalent, with its 4f electrons held in the core, so their levels are left out of the gap.", "check_against_measurements": "This method missed its check: for six elements, differences between mean shifts were 0.32 V off, where 0.25 was allowed and predicting no change gives 0.44. That supports a large change's direction, and not its size. The other quantities are unchecked. Measured with Dy alone, in other stacks: about −0.25 V from a 1 nm cap, of which an unknown share reached the interface (Van Elshocht et al., Journal of Vacuum Science and Technology B 27, 209, 2009). No measured shift was compared for Ge.", "limits": "There is no silicon channel, gate metal or fixed charge, and the layer was put at the interface by hand. The potentials have no explicit long-range electrostatics. PET-MAD's energies favour large dipoles more than r²SCAN's do, so it probably exaggerates differences between layers. The slab's free faces can set its gap. The melt's height is fixed by an assumed volume for each oxide, which the added thickness mostly repeats.", "note": "This is one small glass. Its step scatters from glass to glass by 0.6 to 1.2 V, depending on the layer, so only the mean of many is a prediction. A state's shares are as our DFT code divides it among the atoms, and another division would give other shares.", "caution": "Some of these results are doubtful; see the notes after them.", "zero_of_the_shifts": "The blank only adds HfO₂ to HfO₂, which should shift nothing, yet its vacuum step lies 0.26 ± 0.05 V from that of the stack with no layer, for an unknown cause. So the zero of these shifts is unsure by about that much, and those from the blank were mostly more negative than the measured ones. This layer's mean shift is negative from the blank and positive from the stack with no layer, so the calculation doesn't show which way it moves a threshold.", "threshold_shift_of_all_cells_V": {"mean": -0.14, "standard_error": 0.072, "cells": 127, "mean_from_the_stack_with_no_layer": 0.128}, "r2SCAN": {"vacuum_step_hafnia_less_silica_eV": -0.826, "slab_gap_eV": 3.978, "highest_filled_state_shares": {"O": 0.96, "Si": 0.0, "Hf": 0.04, "Ge": 0.0, "Dy": 0.0}, "lowest_empty_state_shares": {"O": 0.58, "Si": 0.02, "Hf": 0.2, "Ge": 0.17, "Dy": 0.03}, "threshold_shift_V": 0.03, "largest_force_left_eV_per_angstrom": 0.08, "dopants": {"Dy": {"effective_coordination_number": 4.77, "oxygen_bond_angstrom": 2.214, "share_of_its_oxygens_on_Si": 0.44, "share_of_its_oxygens_on_Hf": 0.56}, "Ge": {"effective_coordination_number": 4.18, "oxygen_bond_angstrom": 1.777, "share_of_its_oxygens_on_Si": 0.16, "share_of_its_oxygens_on_Hf": 0.88}}, "Si_O_Si_bridges": 43, "oxygens_on_one_Si": 10, "O_O_bonds": 0}, "structure_from_the_learned_potentials": {"cell_angstrom": [10.5, 10.5, 29.0], "elements": "O Si O O Si O O O Si O O O Si Si O O Si O O Si Si Si O O O O O O O Si Si O O Si O Si Si O Si O O O O O O O Si O O Si O Si O Si O Si O O O Si O O O Si O O Si Si O O O O O O Hf O O Hf O Hf O Hf O O Hf O O O O O O Hf O O Hf Hf O O Hf O Hf O O O O O O Hf Hf Hf O Hf O Hf Hf O Hf O O O O Hf O O O Hf Hf O O Hf O O O Hf O O Hf O O O Hf O O O Ge O O Ge O O O O Dy O O Ge O Dy O O O O Ge O Ge O Ge", "tags": "11101001111001111000000001101101110011010000100011111010011010010000101122212222121121212211212111112211211111222112112211221221122212111222122111111111111111111111111", "positions_angstrom": [[8.638, 5.976, 12.083], [7.587, 7.212, 11.805], [5.942, 6.134, 9.114], [5.727, 4.44, 7.324], [4.639, 7.642, 11.877], [9.86, 3.636, 5.924], [4.069, 10.345, 7.663], [7.65, 7.612, 10.259], [9.383, 0.193, 14.714], [6.864, 3.845, 9.665], [4.958, 3.3, 14.531], [3.89, 1.062, 5.32], [5.192, 7.603, 6.108], [6.255, 1.232, 11.007], [1.716, 3.992, 9.588], [3.124, 5.966, 9.225], [1.554, 5.578, 9.209], [2.062, 2.992, 5.673], [9.553, 6.292, 6.082], [6.739, 4.906, 8.481], [4.602, 10.347, 6.117], [10.162, 10.208, 6.55], [0.714, 2.523, 7.86], [4.682, 3.587, 5.236], [3.867, 2.398, 7.579], [8.14, 8.44, 12.695], [2.305, 2.805, 11.909], [0.279, 1.008, 5.753], [8.852, 2.232, 8.798], [8.503, 8.672, 9.379], [3.622, 2.554, 5.959], [0.509, 6.091, 10.416], [6.786, 9.491, 17.838], [8.317, 9.898, 11.98], [6.201, 0.14, 6.285], [4.479, 6.776, 8.952], [10.01, 5.242, 11.392], [0.567, 1.687, 10.289], [4.22, 1.172, 8.605], [3.051, 1.494, 9.7], [7.399, 4.626, 5.348], [4.439, 8.884, 5.41], [8.222, 4.952, 7.795], [5.248, 6.187, 5.313], [5.579, 1.136, 9.518], [1.017, 6.368, 7.789], [5.783, 4.693, 5.731], [9.318, 7.638, 8.418], [5.819, 9.167, 15.529], [5.87, 2.276, 13.627], [3.422, 6.746, 12.505], [1.993, 2.546, 10.373], [3.141, 10.406, 14.83], [8.778, 4.847, 6.248], [6.785, 10.289, 11.557], [7.301, 9.563, 6.788], [8.658, 9.953, 6.009], [5.73, 0.733, 14.232], [0.125, 4.644, 12.74], [10.303, 7.266, 7.173], [7.716, 1.957, 11.049], [10.142, 0.188, 8.104], [4.367, 7.405, 7.478], [8.222, 3.054, 10.016], [7.586, 9.566, 8.39], [0.325, 8.695, 6.52], [10.347, 1.604, 8.871], [0.586, 2.57, 6.245], [9.345, 4.065, 10.531], [6.732, 8.081, 6.385], [9.137, 9.651, 10.558], [4.484, 7.811, 10.268], [8.766, 9.326, 21.75], [5.267, 6.603, 21.949], [1.768, 8.077, 23.335], [8.054, 4.049, 16.129], [3.509, 1.681, 23.758], [0.014, 0.24, 22.228], [5.26, 4.073, 21.752], [0.014, 5.489, 22.235], [7.176, 2.886, 19.272], [5.269, 8.076, 23.339], [2.665, 2.595, 15.869], [1.317, 7.462, 14.41], [7.015, 0.239, 22.236], [8.783, 5.485, 18.178], [7.013, 1.678, 23.764], [6.966, 10.417, 20.161], [0.017, 9.372, 23.702], [1.765, 6.602, 21.947], [8.8, 0.766, 18.222], [8.863, 4.219, 19.764], [1.763, 1.353, 21.943], [6.583, 6.769, 16.69], [8.761, 2.825, 23.34], [4.9, 7.781, 17.076], [5.491, 3.885, 17.53], [1.247, 9.433, 17.058], [7.449, 2.642, 17.296], [0.076, 2.52, 20.183], [1.761, 2.825, 23.336], [7.02, 9.372, 23.712], [0.066, 5.168, 20.162], [3.85, 9.497, 17.819], [3.516, 6.933, 23.758], [3.749, 6.041, 17.229], [7.008, 5.216, 20.168], [5.422, 3.961, 19.575], [2.023, 9.525, 19.066], [4.042, 4.009, 16.101], [0.013, 1.678, 23.76], [3.515, 5.49, 22.234], [8.766, 6.603, 21.948], [1.942, 0.706, 16.14], [2.04, 3.386, 19.841], [8.764, 1.356, 21.946], [10.347, 4.706, 16.946], [1.746, 4.3, 18.034], [3.519, 9.375, 23.71], [0.018, 6.93, 23.763], [0.059, 3.909, 15.206], [8.552, 9.595, 19.292], [5.272, 9.323, 21.754], [5.265, 1.352, 21.95], [9.063, 8.14, 17.966], [8.768, 8.076, 23.336], [7.014, 5.488, 22.237], [1.484, 1.307, 18.169], [2.911, 5.117, 14.717], [3.514, 0.239, 22.233], [7.004, 4.121, 23.713], [1.771, 9.324, 21.749], [9.491, 9.172, 15.18], [5.261, 2.827, 23.338], [2.18, 7.616, 19.221], [0.024, 10.271, 19.783], [5.214, 9.579, 19.514], [8.755, 4.075, 21.755], [7.018, 6.929, 23.764], [1.761, 4.074, 21.753], [0.306, 7.947, 16.005], [0.006, 4.121, 23.709], [3.51, 4.124, 23.71], [3.846, 2.679, 19.732], [8.194, 6.798, 17.203], [9.051, 0.311, 13.114], [3.992, 7.803, 15.1], [6.689, 10.473, 16.333], [7.342, 2.914, 13.62], [3.316, 5.199, 19.874], [5.923, 1.402, 16.908], [0.295, 0.982, 15.054], [8.676, 4.476, 14.139], [9.318, 6.408, 15.833], [6.062, 6.86, 12.215], [2.905, 6.802, 14.186], [4.597, 9.084, 12.653], [1.688, 3.463, 13.788], [1.006, 6.433, 17.228], [9.604, 3.061, 17.981], [3.471, 10.416, 20.138], [5.275, 7.717, 19.088], [4.651, 9.752, 14.266], [5.33, 2.022, 12.08], [10.324, 1.475, 18.811], [8.15, 0.809, 15.662], [2.403, 6.048, 18.438]]}, "structure_after_r2SCAN": {"cell_angstrom": [10.5, 10.5, 29.0], "elements": "O Si O O Si O O O Si O O O Si Si O O Si O O Si Si Si O O O O O O O Si Si O O Si O Si Si O Si O O O O O O O Si O O Si O Si O Si O Si O O O Si O O O Si O O Si Si O O O O O O Hf O O Hf O Hf O Hf O O Hf O O O O O O Hf O O Hf Hf O O Hf O Hf O O O O O O Hf Hf Hf O Hf O Hf Hf O Hf O O O O Hf O O O Hf Hf O O Hf O O O Hf O O Hf O O O Hf O O O Ge O O Ge O O O O Dy O O Ge O Dy O O O O Ge O Ge O Ge", "tags": "11101001111001111000000001101101110011010000100011111010011010010000101122212222121121212211212111112211211111222112112211221221122212111222122111111111111111111111111", "positions_angstrom": [[8.655, 5.958, 12.059], [7.567, 7.16, 11.781], [5.943, 6.134, 9.102], [5.727, 4.44, 7.324], [4.627, 7.564, 11.851], [9.86, 3.636, 5.924], [4.069, 10.345, 7.663], [7.635, 7.586, 10.239], [9.434, 0.03, 14.658], [6.876, 3.852, 9.67], [4.947, 3.248, 14.461], [3.89, 1.062, 5.32], [5.192, 7.603, 6.108], [6.279, 1.227, 10.956], [1.724, 3.982, 9.555], [3.132, 5.948, 9.206], [1.563, 5.573, 9.198], [2.062, 2.992, 5.673], [9.553, 6.292, 6.082], [6.739, 4.906, 8.481], [4.602, 10.347, 6.117], [10.162, 10.208, 6.55], [0.714, 2.523, 7.86], [4.682, 3.587, 5.236], [3.867, 2.398, 7.579], [8.074, 8.404, 12.674], [2.373, 2.792, 11.848], [0.279, 1.008, 5.753], [8.858, 2.243, 8.77], [8.489, 8.651, 9.372], [3.622, 2.554, 5.959], [0.523, 6.08, 10.405], [6.903, 9.144, 17.699], [8.298, 9.849, 11.95], [6.201, 0.14, 6.285], [4.479, 6.776, 8.952], [10.034, 5.226, 11.385], [0.569, 1.688, 10.285], [4.22, 1.172, 8.605], [3.038, 1.455, 9.678], [7.399, 4.626, 5.348], [4.439, 8.884, 5.41], [8.222, 4.952, 7.795], [5.248, 6.187, 5.313], [5.6, 1.143, 9.473], [1.017, 6.368, 7.789], [5.783, 4.693, 5.731], [9.318, 7.638, 8.418], [5.883, 9.027, 15.343], [5.872, 2.274, 13.538], [3.405, 6.66, 12.44], [2.003, 2.54, 10.334], [3.208, 10.218, 14.773], [8.778, 4.847, 6.248], [6.783, 10.281, 11.516], [7.301, 9.563, 6.788], [8.658, 9.953, 6.009], [5.751, 0.727, 14.1], [0.154, 4.606, 12.717], [10.303, 7.266, 7.173], [7.75, 1.928, 11.007], [10.142, 0.188, 8.104], [4.367, 7.405, 7.478], [8.236, 3.056, 10.0], [7.586, 9.566, 8.39], [0.325, 8.695, 6.52], [10.347, 1.604, 8.871], [0.586, 2.57, 6.245], [9.364, 4.057, 10.515], [6.732, 8.081, 6.385], [9.141, 9.606, 10.548], [4.476, 7.804, 10.25], [8.854, 8.962, 21.6], [5.354, 6.239, 21.799], [1.855, 7.713, 23.185], [8.058, 3.897, 16.064], [3.596, 1.318, 23.608], [0.101, -0.123, 22.078], [5.348, 3.71, 21.602], [0.101, 5.126, 22.086], [7.242, 2.57, 19.101], [5.357, 7.712, 23.189], [2.674, 2.382, 15.737], [1.328, 7.342, 14.378], [7.102, -0.125, 22.086], [8.873, 5.245, 18.098], [7.1, 1.315, 23.614], [7.066, 10.067, 20.012], [0.104, 9.008, 23.552], [1.852, 6.239, 21.797], [8.898, 0.414, 18.097], [8.92, 3.884, 19.62], [1.851, 0.989, 21.793], [6.661, 6.531, 16.461], [8.848, 2.462, 23.19], [4.967, 7.53, 16.896], [5.505, 3.595, 17.401], [1.301, 9.226, 17.004], [7.466, 2.405, 17.117], [0.094, 2.194, 20.069], [1.849, 2.461, 23.186], [7.108, 9.009, 23.562], [0.196, 4.78, 19.964], [3.955, 9.182, 17.702], [3.604, 6.569, 23.608], [3.816, 5.796, 17.13], [7.078, 4.872, 20.026], [5.473, 3.621, 19.44], [2.096, 9.226, 18.997], [3.985, 3.85, 16.057], [0.101, 1.314, 23.61], [3.602, 5.126, 22.084], [8.853, 6.239, 21.798], [1.995, 0.505, 16.067], [2.054, 3.074, 19.662], [8.851, 0.992, 21.796], [10.418, 4.463, 16.863], [1.877, 4.024, 17.829], [3.606, 9.011, 23.56], [0.106, 6.566, 23.613], [0.023, 3.677, 15.118], [8.663, 9.256, 19.177], [5.36, 8.96, 21.604], [5.352, 0.988, 21.8], [9.16, 7.844, 17.8], [8.855, 7.713, 23.186], [7.102, 5.124, 22.087], [1.572, 1.115, 18.1], [2.84, 4.941, 14.638], [3.602, -0.125, 22.083], [7.092, 3.757, 23.563], [1.858, 8.96, 21.599], [9.52, 9.005, 15.115], [5.348, 2.463, 23.188], [2.259, 7.332, 19.14], [0.121, 9.957, 19.674], [5.305, 9.222, 19.386], [8.843, 3.712, 21.605], [7.106, 6.565, 23.614], [1.849, 3.71, 21.603], [0.31, 7.761, 15.988], [0.094, 3.757, 23.559], [3.597, 3.76, 23.56], [3.875, 2.383, 19.608], [8.236, 6.495, 17.07], [9.079, 0.227, 13.072], [4.051, 7.504, 15.046], [6.796, 10.201, 16.29], [7.347, 2.886, 13.544], [3.372, 4.893, 19.738], [5.963, 1.088, 16.861], [0.351, 0.79, 14.991], [8.703, 4.418, 14.095], [9.391, 6.16, 15.717], [6.048, 6.77, 12.167], [2.892, 6.633, 14.126], [4.616, 9.011, 12.596], [1.672, 3.293, 13.739], [1.074, 6.196, 17.134], [9.656, 2.761, 17.828], [3.572, 10.096, 20.007], [5.392, 7.382, 18.928], [4.754, 9.767, 14.148], [5.341, 2.05, 11.986], [10.376, 1.177, 18.676], [8.185, 0.649, 15.588], [2.471, 5.778, 18.336]]}, "notes_on_the_results": {"known_limit": "Where our DFT code holds a lanthanide's 4f shell in the core, it uses pslibrary's PAW files with an added f projector. That projector was set by agreement with VASP, so a repeat in VASP isn't wholly independent. "}, "run_times": ["melt and quench of 2 cells with the learned potential PET-MAD, 64 runs (167 atoms): 2,056 to 4,812 s each on 4 vCPUs (AMD EPYC, Intel Xeon).", "r²SCAN relaxation in our DFT code, 127 runs (167 atoms): 103 to 2,742 s each on 16 vCPUs (AMD EPYC, Intel Xeon).", "HSE06 single point in our DFT code, 4 runs (167 atoms): 572 to 2,752 s each on 16 vCPUs (AMD EPYC, Intel Xeon)."]}